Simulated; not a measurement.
{"formula": "AgZn2AlTe4", "space_group": "I-42m", "property": "point defect", "of": {"defect": "Ag on Zn's site"}, "method": {"name": "HSE06 supercell at one k-point, with the atoms held where r²SCAN+rVV10 left them after a search in PBEsol, and corrected for its size", "program": "VASP 6.6.1, with our DFT code for the band gap and the permittivities, and pydefect 0.10.1 for the correction", "known_error": "This sort of defect wasn't checked systematically, but donors' levels deeper than 0.1 eV were 0.3 eV from measured ones on average, and anion vacancies' 0.5 eV."}, "notes": ["Charges from +3 to −3 were calculated, in a supercell of 48 atoms whose images lie 11.5 Å apart. There, at one mean-value k-point, away from Γ, VASP relaxed 18 defect structures with PBEsol, and then, with r²SCAN+rVV10, the best at each charge that the defect held. A relaxation stops, often at its first step in the second functional, once it is predicted to gain under 4 meV more in the first or 8 meV in the second, and that gain is counted. One that runs out of steps may have up to 50 meV left. The size correction (after Kumagai and Oba) uses a static permittivity of 10.0 to 10.1 by axis.", "Where Ag has a partly filled d or f shell, its levels are less sure, since its structures and spins are r²SCAN's, and a hybrid too can misplace such a shell.", "Only the nearest neighbours are listed, so longer bonds may be left out.", "The remaining notes are on the crystal's structure and ground state.", "r²SCAN+rVV10 puts Cu's and Ag's filled d levels too high, so such a compound's gap is typically 0.6 to 1.1 eV too narrow, and can close.", "With spin–orbit coupling a gap in r²SCAN+rVV10 is usually too narrow, so it needn't be nearer the real one than the gap without."], "caution": "Some of these results are doubtful; see the notes after them.", "values": {"host_band_gap_eV": 2.08, "stable_charges": [0, -1], "transition_levels": [{"charges": "0/-1", "above_valence_band_eV": null, "below_conduction_band_eV": null}]}, "structure": {"cell": {"a": 6.202, "c": 12.129}, "sites": [["Ag", "2a", 0, 0, 0], ["Zn", "4d", 0, 0.5, 0.25], ["Al", "2b", 0, 0, 0.5], ["Te", "8i", 0.2406, 0.2406, 0.3719]], "relaxed_in": "r²SCAN+rVV10", "starting_structure": "a calculated one, made by putting other elements into a structure from the Materials Project or the Crystallography Open Database and relaxing it with the learned potential PET-OMat"}, "ground_state": {"method": "r²SCAN+rVV10", "program": "our DFT code", "energy_above_hull_meV_per_atom": 5, "magnetic_order": "none"}, "notes_on_the_results": {"notes": ["VASP then ran HSE06 on three of the defect's structures and on the perfect cell, with the atoms held. Those are the states that were stable in r²SCAN or might become so, and the hybrid hasn't tested any other charge. The valence-band top is the perfect cell's highest level, moved by r²SCAN's step from its k-point to the true top, and the gap of 2.1 eV is HSE06's by our DFT code. These values leave out spin–orbit coupling, which narrows the ground state's gap by 0.22 eV.", "A carrier is widely spread in the hybrid. In so small a cell its exchange with itself and the size correction then make its level too deep, so that isn't settled. In our tests such acceptors came out 0.15 to 0.35 eV deeper than measured.", "As the Fermi level rises through the gap, the defect's charge goes from 0 to −1. (0/−1) isn't settled, and came out 0.27 eV above the valence-band top and 1.81 eV below the conduction-band bottom. No positive state was found to be stable in the gap (though the crossing (+1/0) lies only 0.07 eV inside the valence band).", "Counting from the valence-band top, the study from r²SCAN+rVV10's energies, in the same gap, has (0/−1) at 0.17 eV.", "At a charge of −1, it has 4 Te at 2.73 Å, where Zn had 4 Te at 2.65 Å. At a charge of 0, with one unpaired electron and 50% of the atoms' spin on five Te and one Ag, it has 4 Te at 2.72 Å, where Zn had 4 Te at 2.65 Å.", "At a charge of 0 a carrier has a wide orbital, which in so small a cell gains up to 0.09 eV too much by exchange with itself, so it may be bound that much less."]}, "run_times": {"this_property": ["Our DFT code, r²SCAN single point, 2 runs (8 atoms): 8 s (36 k-points) and 14 s (200 k-points) on 4 vCPUs (Intel Xeon 6975P-C).", "Our DFT code, r²SCAN single point with band energies, 3 runs (8 atoms): from 8 s (36 k-points, bands at 13 k-points) to 22 s (36 k-points, bands at 49 k-points) on 4 vCPUs, summing to 38 s.", "Our DFT code, HSE06 single point with band energies (8 atoms, 75 k-points, bands at 2 k-points): 61 s on 16 vCPUs (Intel Xeon).", "Our DFT code, r²SCAN DFPT Γ-point phonons, permittivity and Born charges with their ground state (8 atoms, 75 k-points, 7×7×7 k-mesh for the density and further k-points of its own for the field's response): 3.4 min on 4 vCPUs (Intel Xeon 6975P-C).", "pydefect, finite-size charge corrections, 21 runs: 2 to 4 s each on 4 vCPUs, summing to 49 s.", "Its runs, timed or not, include those on the perfect crystal, and the semilocal search for the defect's structures."]}}